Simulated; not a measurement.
{"formula": "PbCoPtO6", "space_group": "P-31c", "property": "magnetic ground state among collinear orders", "method": {"name": "r²SCAN+U (U = 2.3 eV on Co)", "program": "dft", "known_error": "On oxides and halides with a U in our tests, it told rightly whether a magnet has a net moment or is an antiferromagnet in 158 of 184, missed measured ordered moments by 0.3 μB on average, and gave an order to 10 of 11 that really have none. Its competing phases and elements may have used any of our builds. Put on one zero, their energies agreed within 0.13 meV per atom in nine of ten, but about one magnetic run in fifty ended in another state."}, "notes": ["The moments are spins alone, and a site's is that within a sphere whose radius is about 0.4 of its atom's shortest bond.", "The values with spin–orbit coupling rest on a further run, with no atom moved and the spins started along c. All the others leave it out."], "caution": "Some of these results are doubtful; see the notes after them.", "structure": {"cell": {"a": 5.057, "c": 9.157}, "sites": [["Pb", "2b", 0, 0, 0], ["Co", "2c", "1/3", "2/3", 0.25], ["Pt", "2d", "2/3", "1/3", 0.25], ["O", "12i", 0.0113, 0.3707, 0.1349]], "relaxed_in": "r²SCAN+U (U = 2.3 eV on Co)", "starting_structure": "a calculated one from the Alexandria database"}, "values": {"magnetic_order": "ferromagnetic", "kind_of_order_is_decided_in_this_method": true, "net_moment_μB_per_formula_unit": 1.0, "magnetisation_T": 0.11, "site_moments_μB": {"Co": 0.05, "Pt": 0.23, "O": 0.11}, "spin_polarisation_at_fermi_level_percent": -94, "whole_band_gap_of_the_insulating_spin_eV": 0.48, "with_spin_orbit": {"sizes_of_spin_moments_μB": {"Pt": 0.17}, "net_spin_moment_μB_per_formula_unit": 0.74}, "without_it_on_the_same_k_points": {"sizes_of_spin_moments_μB": {"Pt": 0.23}, "net_spin_moment_μB_per_formula_unit": 1.0}, "list_of_orders": [{"order": "parallel spins", "energy_meV_per_magnetic_atom": 0}, {"order": "no moments", "energy_meV_per_magnetic_atom": 36}, {"order": "parallel spins (1.2 μB on Co and no moment on Pt)", "energy_meV_per_magnetic_atom": 121}]}, "ground_state": {"method": "r²SCAN+U", "program": "dft", "energy_above_hull_meV_per_atom": 86}, "notes_on_the_results": {"notes": ["By their coarse meshes of k-points, the list's energies can be several meV off.", "The polarisation is averaged over about 0.1 eV, and is negative since it favours the minority spin.", "This is the lowest state found from 22 collinear starts. The list's distances and energies, per Pt, are from rougher runs with fewer k-points, on the structure relaxed from parallel spins. With the two compared states relaxed and with the full k-points, the best other state lies 37 meV per Pt higher. The list leaves out further states, from +124 up.", "The Pt ions lie on a symmetry axis and, by a rough count from the net moment, may have their d level partly filled. Uniform strains that split it led to no clearly lower state, but no run started from a Jahn–Teller distortion that alternates from ion to ion. So r²SCAN+U could have missed a gap that needs such a distortion, or an order of the orbitals or charges.", "A run that starts from free atoms' orbitals, with high parallel spins, ends instead in an insulator with moments of 1.1 μB. That lies 14 meV per atom above the lowest state that a search of the orbitals finds, with both on a starting guess that a learned potential had relaxed and DFT hadn't.", "It is a half-metal, with its gap in the majority spin. The polarisation's average reaches an edge of that gap, so the polarisation isn't a half-metal's 100% in the other spin, and the crystal may only be near one.", "The crystal comes out as a metal with its U, which suits insulators: a U favours moments, and an order of charges or orbitals that would open a gap can be missed.", "Spin–orbit coupling takes the ground state's density of states at the Fermi level from 0.39 to 0.53 per eV per atom."]}}